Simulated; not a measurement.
{"formula": "ZnV2O6", "space_group": "C2/m", "property": "point defect", "of": {"defect": "O vacancy", "site": ["O", "4i", 0.3059, 0, 0.4325]}, "method": {"name": "r²SCAN supercell at one k-point, searched from several starting structures in PBEsol, corrected for its size, and set against HSE06's band edges, with the energies of the states that are stable or nearly so from a larger supercell of 144 atoms", "program": "VASP 6.6.1, with our DFT code for the band edges and the permittivity, and pydefect 0.10.1 for the correction", "known_error": "Seven anion vacancies' levels were 0.6 eV from measured ones on average; formation energies were 0.5 eV off for Schottky and Frenkel pairs, nearly all in halides, and a like calculation of neutral oxygen vacancies was 0.8 eV off; those tests had no larger supercell."}, "notes": ["The remaining notes are on the crystal's structure and ground state.", "A measured crystal that otherwise matches it is reported with a distortion to a lower symmetry, which the calculated one lacks.", "In our tests on thirteen oxides of pentavalent V, the gap in r²SCAN was from 13% narrower than the measured one to 30% wider, and more often wider."], "caution": "Some of these results are doubtful; see the notes after them.", "structure": {"cell": {"a": 9.265, "b": 3.478, "c": 6.632, "beta": 110.34}, "sites": [["Zn", "2a", 0, 0, 0], ["V", "4i", 0.1958, 0, 0.6607], ["O", "4i", 0.0379, 0, 0.7276], ["O", "4i", 0.3059, 0, 0.4325], ["O", "4i", 0.3458, 0, 0.8888]], "relaxed_in": "r²SCAN", "starting_structure": "a calculated one from the Materials Project"}, "values": {"host_band_gap_eV": 3.81, "stable_charges": [2, 1, 0], "further_charges_may_be_stable": true, "transition_levels": [{"charges": "+2/+1", "above_valence_band_eV": 2.21, "below_conduction_band_eV": 1.6}, {"charges": "+1/0", "above_valence_band_eV": null, "below_conduction_band_eV": null}], "formation_energy_with_fermi_level_at_valence_band_top_eV": {"+2": -3.6, "+1": -1.39, "0": null}, "formation_energy_with_fermi_level_in_mid_gap_eV": 0.21, "growth_for_these_energies": {"favours_the_defect": "most", "chemical_potentials_from_elements_at_0_K_eV": {"O": -1.38}, "in_equilibrium_with": ["solid Zn₂V₂O₇ from the Materials Project", "solid V₆O₁₃ from the Materials Project"]}, "opposite_growth": {"chemical_potentials_from_elements_at_0_K_eV": {"O": -1.1}, "in_equilibrium_with": ["O₂ gas at 1000 K and 1 bar"], "adds_to_formation_energy_eV": 0.28}, "unpaired_electrons": {"+2": 0, "+1": 1}, "capture_of_a_carrier": {"charge_before": 1, "captures": "hole", "zero_phonon_line_eV": 2.21, "relaxation_energy_eV": 0.51, "mean_phonon_energy_meV": 90, "huang_rhys_factor": 5.6, "classical_barrier_to_nonradiative_capture_eV": 1.43, "emission_peak_if_radiative_eV": 1.71, "emission_width_at_300_K_eV": 0.52}}, "ground_state": {"method": "r²SCAN", "program": "our DFT code", "energy_above_hull_meV_per_atom": 4, "magnetic_order": "none"}, "repeats": [{"of": "the study of a defect", "report": ["Where the record gives no value, any figure that this repeat has for it isn't a value either.", "With r²SCAN, our DFT code recomputed the charge states that are stable or nearly so, on VASP's structures, with its own PAW files and elemental energies. The conditions of growth, the permittivity and HSE06's shift of the band edges weren't recomputed. Our DFT code's orbitals weren't examined, so VASP's runs decide which states count, and which of them move with a band edge. The larger supercell wasn't repeated, so our DFT code's energies are the first one's, with the changes that VASP found in the larger. VASP's values are in brackets. Counting from the valence-band top, it has (+2/+1) at 2.30 eV (2.21 eV); (+1/0) not settled (not settled). The defect's formation energy in mid-gap is 0.11 eV (0.21 eV), and its emission peaks at 1.73 eV (1.71 eV). The band is 0.55 eV wide (0.52 eV) at 300 K, but that keeps the phonons' energy from VASP's forces. The light is that of the transition that was picked from VASP's levels, and its relaxation is 0.57 eV (0.51 eV). Only the reported site was repeated, and not the comparison of the sites.", "The repeat doesn't remove any doubt that the notes give."], "run_times": {"this_calculation": ["Our DFT code, r²SCAN single point, 4 runs (1 k-point): from 21 s (71 atoms, charged cell) to 41 s (71 atoms, spin-polarised, charged cell) on 4 vCPUs (AMD EPYC), summing to 1.8 min.", "pydefect, finite-size charge corrections, 3 runs: 2 to 3 s each on 4 vCPUs (AMD EPYC), summing to 8 s.", "Our DFT code, r²SCAN single point with band energies (9 atoms, 240 k-points, bands at 26 k-points): 12 s on 4 vCPUs (AMD EPYC).", "Together these used 8.5 vCPU-minutes."]}}], "notes_on_the_results": {"notes": ["Charges from +2 to 0 were calculated, in a supercell of 72 atoms whose images lie 9.6 Å apart. There, at one mean-value k-point, away from Γ, VASP relaxed 17 defect structures with PBEsol, and then, with r²SCAN, the best at each charge that the defect held. A relaxation stops, often at its first step in the second functional, once it is predicted to gain under 4 meV more in the first or 8 meV in the second, and that gain is counted. One that runs out of steps may have up to 50 meV left. The size correction (after Kumagai and Oba) uses a static permittivity of 10 to 27 by axis. Each of three sites of O had its own search through the charges. The numbers here are for the site O2, on which the defect costs least in r²SCAN, to within 0.1 eV, in mid-gap.", "Aligned by the mean electrostatic potential, HSE06's valence-band top lies 0.71 eV below r²SCAN's, and its conduction-band bottom 0.53 eV above r²SCAN's, whose gap is 2.58 eV with the supercell's settings. Unless it is said below, a deep level stays put while those edges move, so its depth changes by that edge's shift.", "With r²SCAN, VASP also relaxed the states that are stable or nearly so in a larger supercell, of 144 atoms whose images lie 12.6 Å apart, and corrected them likewise. That changed their energies by −0.01 eV at +2 and −0.04 eV at +1. The results include those changes, while the structures, the relaxation that follows a capture and any other state's energy are the first cell's. Counting from the valence-band top, the first cell alone gave (+2/+1) at 2.25 eV; (+1/0) not settled.", "The level (+1/0) isn't given: a further electron may well be held like the one before it, but this method can't show how deeply. It isn't known whether the defect can turn negative.", "At a charge of +2, one O atom nearby moves 2.5 Å, into the empty site (so that the vacancy is then on that atom's site), and then has 2 V at 1.81 to 1.88 Å. At a charge of +1, with one unpaired electron and 59% of the atoms' spin on one V, one O atom nearby moves 2.6 Å, into the empty site (so that the vacancy is then on that atom's site), and then has 3 V at 1.84 to 2.18 Å.", "These energies put the crystal 4 meV per atom above its competing phases of other formulas, which is within the functional's error, so it is taken as level with them, which narrows the chemical potentials' range or fixes them.", "At a charge of +1 the defect can capture a hole from the valence-band top, which frees 2.21 eV. The atoms then move, by 1.4 amu^½ Å in mass-weighted distance, and give 0.51 eV to phonons, so the emission peaks at 1.71 eV. Of that relaxation, 0.24 eV is the correction for the cell's size, mostly for the ions' polarisation beyond it. The motion and its forces are only those within the cell. By the forces that set off that motion, the phonons' mean energy is 90 meV, and so the Huang–Rhys factor is 5.6. That makes the band 0.50 eV wide at half its height in the cold, and 0.52 eV at 300 K. The two states' parabolas cross 1.4 eV up, which is the classical barrier to capture without light. Any error in HSE06's gap passes into these energies. Stiff modes rule the phonons' mean energy, so the Huang–Rhys factor is a lower bound. In our tests in GaN, this method's emission peaks were 0.15 to 0.9 eV too low.", "The levels on the other sites are only for information, and are from r²SCAN's energies in the first supercell, counted from HSE06's valence-band top. On O3 it costs 0.01 eV less in mid-gap, and has (+2/+1) at 2.28 eV; (+1/0) not settled. On O1 it costs 0.89 eV more in mid-gap, and has (+2/+1) at 2.39 eV; (+1/0) not settled. So a lower state on another site may have been missed.", "These further numbers aren't settled. By r²SCAN's own states, at +2, +1 and 0, (+1/0) lies 0.60 eV inside the conduction band. A carrier in a wide orbital is counted from its band edge there, and moves with it from r²SCAN to HSE06. The energy of so spread an electron depends on the cell. At its one k-point, the perfect crystal's lowest empty level lies 0.00 eV above the conduction-band bottom.", "These numbers aren't settled, and are only for information. With the Fermi level at the valence-band top, the formation energy came out at 2.33 eV or less at a charge of 0. A bound isn't a run's energy, but that of the next charge with a weakly bound carrier added.", "O₂ is taken as no richer than at 1000 K and 1 bar, and all else is at 0 K. With the Fermi level less than 1.80 eV above the valence-band top its energy is below zero, so it would form until it had pushed the Fermi level back.", "At a charge of +2 and +1 the vacancy has moved from the site that is named to a neighbouring one, which may be of another kind. Only the nearest neighbours are listed, so longer bonds may be left out. An element's sites are numbered in the order in which the structure lists them. In such a compound of V, HSE06's gap may be too wide as well as too narrow, and the levels' depths err with it. The edges' error also passes into the formation energies of charged states, and of those with a shallow or localised carrier."]}, "run_times": {"this_property": ["Our DFT code, r²SCAN single point (9 atoms, 108 k-points): 6 s on 4 vCPUs (AMD EPYC).", "Our DFT code, HSE06 single point with band energies (9 atoms, 108 k-points, bands at 6 k-points): 59 s on 16 vCPUs (AMD EPYC).", "Our DFT code, r²SCAN single point with band energies (9 atoms, 240 k-points, bands at 4 k-points): 9 s on 4 vCPUs (AMD EPYC).", "Our DFT code, r²SCAN DFPT Γ-point phonons, permittivity and Born charges with their ground state (9 atoms, 144 k-points, further k-points of its own for the field's response): 16 s on 16 vCPUs (AMD EPYC).", "pydefect, finite-size charge corrections, 23 runs: 1 to 3 s each on 4 vCPUs, summing to 49 s.", "Its runs, timed or not, include those on the perfect crystal, and any on an element, but not those behind its hull of competing phases."]}}